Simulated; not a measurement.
{"series": "added HCl, on bare InP(110)", "what_changes": "the coverage", "about": "These values are gathered from the members' own records, and the series may have further members that aren't given here. A pair of members is compared in the methods that have both. The methods disagree on it if two put it in opposite orders, each by more than any stated margin, and it's otherwise too close to tell if one is within that margin. Signs are counted likewise. A percentage is null where the mean size is within the margin. Agreement between methods doesn't show that they're right.", "quantities": [{"quantity": "the mean energy of HCl(g) → HCl(surface, split or whole), in eV", "methods_and_checks": ["r²SCAN+rVV10, on the lowest structures that a search on learned potentials and DFT's relaxations found. A mean or a change counts from the starting surface. RPBE, rev-vdW-DF2 and HSE06 are single points on the r²SCAN+rVV10 structures and lattice, and of those only rev-vdW-DF2 has dispersion. The cell keeps the untreated lattice, so a modified layer can be strained. Energies have no zero-point, thermal or spin–orbit terms, and none is a barrier. Against measurements, r²SCAN+rVV10 overbound atoms on metals by a mean 12% of their bonds (28% for halogens), where RPBE erred by 5%, and its shifts of levels were off by 38%. Both missed our marks. No binding energy was checked on a semiconductor."], "members": [{"member": "0.7 per nm², or 1/6 for each (1×1) cell of the unreconstructed face", "note": "The added atoms lie on the surface, and break none of its back bonds. Still whole: 0 of the 1 HCl.", "r²SCAN+rVV10": -1.53, "RPBE": -1.0, "rev-vdW-DF2": -1.36, "HSE06": -1.3}, {"member": "2.0 per nm², or 1/2 for each (1×1) cell of the unreconstructed face", "note": "The added atoms lie on the surface, and break none of its back bonds. Still whole: 0 of the 3 HCl.", "r²SCAN+rVV10": -1.66, "RPBE": -1.09, "rev-vdW-DF2": -1.47, "HSE06": -1.41}, {"member": "4.1 per nm², or 1 for each (1×1) cell of the unreconstructed face", "note": "The added atoms lie on the surface, and break none of its back bonds. Still whole: 0 of the 6 HCl.", "r²SCAN+rVV10": -1.72, "RPBE": -1.12, "rev-vdW-DF2": -1.51, "HSE06": -1.47}, {"member": "6.1 per nm², or 3/2 for each (1×1) cell of the unreconstructed face", "note": "Back bonds broken in the cell: 3. Added atoms that lie beneath a neighbour: 2. Atoms other than H, N, O, S and halogens that lie over 1.2 Å from the starting places that they best match: 1 In (up to 3.8 Å; 1 lifted by over 1.5 Å, and at most 3.6) and 1 P (up to 2.6 Å; 1 lifted by over 1.5 Å, and at most 2.3). Still whole: 0 of the 9 HCl.", "r²SCAN+rVV10": -1.33, "RPBE": -0.8, "rev-vdW-DF2": -1.17, "HSE06": -1.08}, {"member": "8.2 per nm², or 2 for each (1×1) cell of the unreconstructed face", "note": "Back bonds broken in the cell: 11. Added atoms that lie beneath a neighbour: 4. Atoms other than H, N, O, S and halogens that lie over 1.2 Å from the starting places that they best match: 3 In (up to 4.8 Å; 3 lifted by over 1.5 Å, and at most 4.0) and 3 P (up to 6.9 Å; 3 lifted by over 1.5 Å, and at most 3.8). Still whole: 0 of the 12 HCl. New bonds among the surface's own atoms: 4 In–P.", "r²SCAN+rVV10": -1.2, "RPBE": -0.73, "rev-vdW-DF2": -1.06, "HSE06": -0.96}], "agreement": {"margin": 0.03, "all methods": {"on_each_member's_sign": {"agree": 5, "disagree": 0}, "on_each_pair's_order": {"agree": 9, "disagree": 0, "too_close_to_tell": 1}}, "RPBE against r²SCAN+rVV10": {"on_each_member's_sign": {"agree": 5, "disagree": 0}, "on_each_pair's_order": {"agree": 9, "disagree": 0, "too_close_to_tell": 1}, "mean_difference": 0.54, "mean_absolute_difference_as_percent_of_the_mean_size": 36.3, "mean_absolute_difference_in_changes_between_members_as_percent_of_their_mean_size": 21.9}, "rev-vdW-DF2 against r²SCAN+rVV10": {"on_each_member's_sign": {"agree": 5, "disagree": 0}, "on_each_pair's_order": {"agree": 10, "disagree": 0}, "mean_difference": 0.174, "mean_absolute_difference_as_percent_of_the_mean_size": 11.7, "mean_absolute_difference_in_changes_between_members_as_percent_of_their_mean_size": 12.4}, "HSE06 against r²SCAN+rVV10": {"on_each_member's_sign": {"agree": 5, "disagree": 0}, "on_each_pair's_order": {"agree": 10, "disagree": 0}, "mean_difference": 0.244, "mean_absolute_difference_as_percent_of_the_mean_size": 16.4, "mean_absolute_difference_in_changes_between_members_as_percent_of_their_mean_size": 3.6}}}, {"quantity": "the rise of the vacuum level over the slab's inside, in eV", "methods_and_checks": [{"for": ["0.7 per nm², or 1/6 for each (1×1) cell of the unreconstructed face", "2.0 per nm², or 1/2 for each (1×1) cell of the unreconstructed face", "4.1 per nm², or 1 for each (1×1) cell of the unreconstructed face"], "about": "r²SCAN+rVV10, on the lowest structures that a search on learned potentials and DFT's relaxations found. A mean or a change counts from the starting surface. RPBE, rev-vdW-DF2 and HSE06 are single points on the r²SCAN+rVV10 structures and lattice, and of those only rev-vdW-DF2 has dispersion. The cell keeps the untreated lattice, so a modified layer can be strained. Energies have no zero-point, thermal or spin–orbit terms, and none is a barrier. Against measurements, r²SCAN+rVV10 overbound atoms on metals by a mean 12% of their bonds (28% for halogens), where RPBE erred by 5%, and its shifts of levels were off by 38%. Both missed our marks. No binding energy was checked on a semiconductor."}, {"for": ["6.1 per nm², or 3/2 for each (1×1) cell of the unreconstructed face", "8.2 per nm², or 2 for each (1×1) cell of the unreconstructed face"], "about": "r²SCAN+rVV10, on the lowest structures that a search on learned potentials and DFT's relaxations found. A mean or a change counts from the starting surface. RPBE, rev-vdW-DF2 and HSE06 are single points on the r²SCAN+rVV10 structures and lattice, and of those only rev-vdW-DF2 has dispersion. The cell keeps the untreated lattice, so a modified layer can be strained. Energies have no zero-point, thermal or spin–orbit terms, and none is a barrier. Against measurements, r²SCAN+rVV10 overbound atoms on metals by a mean 12% of their bonds (28% for halogens), where RPBE erred by 5%, and its shifts of levels were off by 38%. Both missed our marks. No binding energy was checked on a semiconductor. A rebuilt layer's shift of levels depends on the structure that its search ended in, which all the methods share. In 76 such layers a second search moved it by a mean 22% (0.24 eV) in r²SCAN+rVV10, and by up to 2 eV, with a change of sign. It moved 78 plain overlayers' shifts by a mean 4%, and seven of those by 0.05 to 0.5 eV."}], "members": [{"member": "0.7 per nm², or 1/6 for each (1×1) cell of the unreconstructed face", "r²SCAN+rVV10": 0.29, "RPBE": 0.3, "rev-vdW-DF2": 0.29, "HSE06": 0.31}, {"member": "2.0 per nm², or 1/2 for each (1×1) cell of the unreconstructed face", "r²SCAN+rVV10": 0.73, "RPBE": 0.75, "rev-vdW-DF2": 0.74, "HSE06": 0.78}, {"member": "4.1 per nm², or 1 for each (1×1) cell of the unreconstructed face", "r²SCAN+rVV10": 1.18, "RPBE": 1.21, "rev-vdW-DF2": 1.19, "HSE06": 1.26}, {"member": "6.1 per nm², or 3/2 for each (1×1) cell of the unreconstructed face", "r²SCAN+rVV10": 1.59, "RPBE": 1.63, "rev-vdW-DF2": 1.58, "HSE06": 1.69}, {"member": "8.2 per nm², or 2 for each (1×1) cell of the unreconstructed face", "r²SCAN+rVV10": 0.16, "RPBE": 0.23, "rev-vdW-DF2": 0.22, "HSE06": 0.23}], "agreement": {"margin": 0.03, "all methods": {"on_each_member's_sign": {"agree": 5, "disagree": 0}, "on_each_pair's_order": {"agree": 10, "disagree": 0}}, "RPBE against r²SCAN+rVV10": {"on_each_member's_sign": {"agree": 5, "disagree": 0}, "on_each_pair's_order": {"agree": 10, "disagree": 0}, "mean_difference": 0.034, "mean_absolute_difference_as_percent_of_the_mean_size": 4.3, "mean_absolute_difference_in_changes_between_members_as_percent_of_their_mean_size": 3.7}, "rev-vdW-DF2 against r²SCAN+rVV10": {"on_each_member's_sign": {"agree": 5, "disagree": 0}, "on_each_pair's_order": {"agree": 10, "disagree": 0}, "mean_difference": 0.014, "mean_absolute_difference_as_percent_of_the_mean_size": 2.3, "mean_absolute_difference_in_changes_between_members_as_percent_of_their_mean_size": 4.0}, "HSE06 against r²SCAN+rVV10": {"on_each_member's_sign": {"agree": 5, "disagree": 0}, "on_each_pair's_order": {"agree": 10, "disagree": 0}, "mean_difference": 0.064, "mean_absolute_difference_as_percent_of_the_mean_size": 8.1, "mean_absolute_difference_in_changes_between_members_as_percent_of_their_mean_size": 5.1}}}, {"quantity": "the energy to take off InCl(g), in eV", "methods_and_checks": ["r²SCAN+rVV10. Each value is one local removal from the lowest structure that a search found, with ligands from within 5 Å. What stays behind was only relaxed, so a value is an upper bound, and can jump by several eV between members with the atom that was within reach and how well its hole heals. All the methods share those structures, so their agreement doesn't make such a jump a trend in etching. None has been checked against a measurement. RPBE, rev-vdW-DF2 and HSE06 are single points on the r²SCAN+rVV10 structures and lattice, and of those only rev-vdW-DF2 has dispersion. The cell keeps the untreated lattice, so a modified layer can be strained. Energies have no zero-point, thermal or spin–orbit terms, and none is a barrier."], "members": [{"member": "0.7 per nm², or 1/6 for each (1×1) cell of the unreconstructed face", "note": "Bonds cut: 3 In–P. It had 1 of its 1 ligand already.", "r²SCAN+rVV10": 2.95, "RPBE": 1.57, "rev-vdW-DF2": 2.2, "HSE06": 2.53}, {"member": "2.0 per nm², or 1/2 for each (1×1) cell of the unreconstructed face", "note": "Bonds cut: 3 In–P. It had 1 of its 1 ligand already.", "r²SCAN+rVV10": 3.11, "RPBE": 1.62, "rev-vdW-DF2": 2.33, "HSE06": 2.66}, {"member": "4.1 per nm², or 1 for each (1×1) cell of the unreconstructed face", "note": "Bonds cut: 3 In–P. It had 1 of its 1 ligand already.", "r²SCAN+rVV10": 3.54, "RPBE": 1.9, "rev-vdW-DF2": 2.75, "HSE06": 3.02}, {"member": "8.2 per nm², or 2 for each (1×1) cell of the unreconstructed face", "note": "Bonds cut: 2 In–P and 4 In–Cl. It had 1 of its 1 ligand, but by the net change it left 1 of those behind, and took 1 from other atoms.", "r²SCAN+rVV10": 3.14, "RPBE": 1.97, "rev-vdW-DF2": 2.5, "HSE06": 2.76}], "agreement": {"margin": 0.03, "all methods": {"on_each_member's_sign": {"agree": 4, "disagree": 0}, "on_each_pair's_order": {"agree": 4, "disagree": 1, "too_close_to_tell": 1}}, "RPBE against r²SCAN+rVV10": {"on_each_member's_sign": {"agree": 4, "disagree": 0}, "on_each_pair's_order": {"agree": 4, "disagree": 1, "too_close_to_tell": 1}, "mean_difference": -1.42, "mean_absolute_difference_as_percent_of_the_mean_size": 44.6, "mean_absolute_difference_in_changes_between_members_as_percent_of_their_mean_size": 84.4}, "rev-vdW-DF2 against r²SCAN+rVV10": {"on_each_member's_sign": {"agree": 4, "disagree": 0}, "on_each_pair's_order": {"agree": 5, "disagree": 0, "too_close_to_tell": 1}, "mean_difference": -0.74, "mean_absolute_difference_as_percent_of_the_mean_size": 23.2, "mean_absolute_difference_in_changes_between_members_as_percent_of_their_mean_size": 26.7}, "HSE06 against r²SCAN+rVV10": {"on_each_member's_sign": {"agree": 4, "disagree": 0}, "on_each_pair's_order": {"agree": 5, "disagree": 0, "too_close_to_tell": 1}, "mean_difference": -0.443, "mean_absolute_difference_as_percent_of_the_mean_size": 13.9, "mean_absolute_difference_in_changes_between_members_as_percent_of_their_mean_size": 25.0}}}, {"quantity": "the energy to take off InCl₃(g), in eV", "methods_and_checks": ["r²SCAN+rVV10. Each value is one local removal from the lowest structure that a search found, with ligands from within 5 Å. What stays behind was only relaxed, so a value is an upper bound, and can jump by several eV between members with the atom that was within reach and how well its hole heals. All the methods share those structures, so their agreement doesn't make such a jump a trend in etching. None has been checked against a measurement. RPBE, rev-vdW-DF2 and HSE06 are single points on the r²SCAN+rVV10 structures and lattice, and of those only rev-vdW-DF2 has dispersion. The cell keeps the untreated lattice, so a modified layer can be strained. Energies have no zero-point, thermal or spin–orbit terms, and none is a barrier."], "members": [{"member": "2.0 per nm², or 1/2 for each (1×1) cell of the unreconstructed face", "note": "Bonds cut: 3 In–P and 2 In–Cl. It had 1 of its 3 ligands, and took 2 from other atoms.", "r²SCAN+rVV10": 3.94, "RPBE": 2.35, "rev-vdW-DF2": 3.44, "HSE06": 3.26}, {"member": "4.1 per nm², or 1 for each (1×1) cell of the unreconstructed face", "note": "Bonds cut: 3 In–P and 2 In–Cl. It had 1 of its 3 ligands, and took 2 from other atoms.", "r²SCAN+rVV10": 4.39, "RPBE": 2.53, "rev-vdW-DF2": 3.78, "HSE06": 3.6}, {"member": "6.1 per nm², or 3/2 for each (1×1) cell of the unreconstructed face", "note": "Bonds cut: 1 In–P. It had 3 of its 3 ligands already.", "r²SCAN+rVV10": 1.89, "RPBE": 0.63, "rev-vdW-DF2": 1.63, "HSE06": 1.2}, {"member": "8.2 per nm², or 2 for each (1×1) cell of the unreconstructed face", "note": "Bonds cut: 2 In–P and 4 In–Cl. It had 3 of its 3 ligands already.", "r²SCAN+rVV10": 2.28, "RPBE": 0.71, "rev-vdW-DF2": 1.94, "HSE06": 1.39}], "agreement": {"margin": 0.03, "all methods": {"on_each_member's_sign": {"agree": 4, "disagree": 0}, "on_each_pair's_order": {"agree": 6, "disagree": 0}}, "RPBE against r²SCAN+rVV10": {"on_each_member's_sign": {"agree": 4, "disagree": 0}, "on_each_pair's_order": {"agree": 6, "disagree": 0}, "mean_difference": -1.57, "mean_absolute_difference_as_percent_of_the_mean_size": 50.2, "mean_absolute_difference_in_changes_between_members_as_percent_of_their_mean_size": 19.9}, "rev-vdW-DF2 against r²SCAN+rVV10": {"on_each_member's_sign": {"agree": 4, "disagree": 0}, "on_each_pair's_order": {"agree": 6, "disagree": 0}, "mean_difference": -0.427, "mean_absolute_difference_as_percent_of_the_mean_size": 13.7, "mean_absolute_difference_in_changes_between_members_as_percent_of_their_mean_size": 13.2}, "HSE06 against r²SCAN+rVV10": {"on_each_member's_sign": {"agree": 4, "disagree": 0}, "on_each_pair's_order": {"agree": 6, "disagree": 0}, "mean_difference": -0.762, "mean_absolute_difference_as_percent_of_the_mean_size": 24.4, "mean_absolute_difference_in_changes_between_members_as_percent_of_their_mean_size": 8.0}}}, {"quantity": "the energy to take off PCl₃(g), in eV", "methods_and_checks": ["r²SCAN+rVV10. Each value is one local removal from the lowest structure that a search found, with ligands from within 5 Å. What stays behind was only relaxed, so a value is an upper bound, and can jump by several eV between members with the atom that was within reach and how well its hole heals. All the methods share those structures, so their agreement doesn't make such a jump a trend in etching. None has been checked against a measurement. RPBE, rev-vdW-DF2 and HSE06 are single points on the r²SCAN+rVV10 structures and lattice, and of those only rev-vdW-DF2 has dispersion. The cell keeps the untreated lattice, so a modified layer can be strained. Energies have no zero-point, thermal or spin–orbit terms, and none is a barrier."], "members": [{"member": "2.0 per nm², or 1/2 for each (1×1) cell of the unreconstructed face", "note": "Bonds cut: 3 In–P, 1 P–H and 3 In–Cl. It had none of its 3 ligands, and took 3 from other atoms. With the rest in its lowest known form it would be 5.01 eV in r²SCAN+rVV10.", "r²SCAN+rVV10": 5.74, "RPBE": 3.74, "rev-vdW-DF2": 4.61, "HSE06": 5.05}, {"member": "4.1 per nm², or 1 for each (1×1) cell of the unreconstructed face", "note": "Bonds cut: 3 In–P, 1 P–H and 3 In–Cl. It had none of its 3 ligands, and took 3 from other atoms.", "r²SCAN+rVV10": 6.02, "RPBE": 3.82, "rev-vdW-DF2": 4.85, "HSE06": 5.35}, {"member": "6.1 per nm², or 3/2 for each (1×1) cell of the unreconstructed face", "note": "Bonds cut: 3 In–Cl, 3 In–P and 1 P–H. It had none of its 3 ligands, and took 3 from other atoms.", "r²SCAN+rVV10": 4.81, "RPBE": 2.3, "rev-vdW-DF2": 3.61, "HSE06": 3.89}, {"member": "8.2 per nm², or 2 for each (1×1) cell of the unreconstructed face", "note": "Bonds cut: 3 In–P, 1 P–H and 3 In–Cl. It had none of its 3 ligands, and took 3 from other atoms.", "r²SCAN+rVV10": 4.94, "RPBE": 2.83, "rev-vdW-DF2": 3.77, "HSE06": 4.13}], "agreement": {"margin": 0.03, "all methods": {"on_each_member's_sign": {"agree": 4, "disagree": 0}, "on_each_pair's_order": {"agree": 6, "disagree": 0}}, "RPBE against r²SCAN+rVV10": {"on_each_member's_sign": {"agree": 4, "disagree": 0}, "on_each_pair's_order": {"agree": 6, "disagree": 0}, "mean_difference": -2.21, "mean_absolute_difference_as_percent_of_the_mean_size": 41.0, "mean_absolute_difference_in_changes_between_members_as_percent_of_their_mean_size": 36.6}, "rev-vdW-DF2 against r²SCAN+rVV10": {"on_each_member's_sign": {"agree": 4, "disagree": 0}, "on_each_pair's_order": {"agree": 6, "disagree": 0}, "mean_difference": -1.17, "mean_absolute_difference_as_percent_of_the_mean_size": 21.7, "mean_absolute_difference_in_changes_between_members_as_percent_of_their_mean_size": 4.7}, "HSE06 against r²SCAN+rVV10": {"on_each_member's_sign": {"agree": 4, "disagree": 0}, "on_each_pair's_order": {"agree": 6, "disagree": 0}, "mean_difference": -0.773, "mean_absolute_difference_as_percent_of_the_mean_size": 14.4, "mean_absolute_difference_in_changes_between_members_as_percent_of_their_mean_size": 19.6}}}]}